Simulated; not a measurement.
{"material": "amorphous Hf₀.₉Al₀.₁O₁.₁₉N₀.₅₁ on Ga₂AsP", "family": "amorphous insulators on silicon, germanium and other cubic channels", "design": {"channel": "Ga2AsP", "host": "Hf", "guest": "Al", "share": 0.1, "nitrogen": 0.3}, "what": "one periodic stack of amorphous Hf₀.₉Al₀.₁O₁.₁₉N₀.₅₁ and Ga₂AsP(001), with two interfaces", "formula": "Al5Ga48Hf42As20N27O63P20", "method": "A stack is periodic, with two abrupt interfaces on Ga₂AsP(001), and has no native oxide, interlayer, hydrogen or fixed charge. Both of the channel's faces end in Ga. The insulator has just enough extra anions to take the electrons of the faces' cut bonds. The channel is an unstrained, ordered cell of eight atoms, and not a random alloy. The insulator was melted and quenched between the faces by the learned potential PET-MAD, with every mass set to 25 u, under restraints that keep the channel whole, its back bonds free of anions, the anions apart and the film unpolarised. Then r²SCAN relaxed it for up to about eight steps at one k-point, with the channel's inner planes held, and lined up the two sides by the potentials at their atoms. The insulator's edges are medians over 6 cells of the glass alone, which PET-MAD quenched and r²SCAN relaxed. They are from PBE0 with 1/ε∞ of exact exchange, in one snapshot of PET-MAD's zero-point and 300 K vibrations. The channel's edges are HSE06's at r²SCAN's lattice, with the valence edge raised as spin–orbit coupling raises r²SCAN's. The code is our DFT code, but for the channel's lattice and spin–orbit shift and the glass's ε∞, which are VASP's.", "check_against_measurements": {"summary": "This method failed its check, against internal photoemission from one group on 12 channels and photoemission from seven groups on silicon. Between channels, a change in the insulator's conduction edge over the channel's valence edge was 0.68 eV off (root mean square), where 0.5 was allowed and predicting no change gives 0.70. A change of insulator was 0.69 eV off for electrons, against 0.64, and 0.87 for holes, against 0.92. Without silica, both were about twice as far off as predicting no change. Against internal photoemission, the conduction edges of insulators other than silica lay 0.5 eV too low on silicon, on average, and 0.5 eV too high on germanium. Barriers for holes were 0.7 eV too high on average, and Al₂O₃'s and HfO₂'s on silicon 0.9 to 2.3 eV too high. Nine of the alloy channels weren't compared, SiGe among them. The channel's gap, which the barrier for electrons subtracts, is unchecked, as are the density, the permittivity and the bonds.", "properties": {}}, "caveats": ["The potential feels no long-range field, and it sets where the ions near the interface end up, and so the interface's dipole. Melting eight pairs again in r²SCAN moved their mean barriers by up to 0.7 eV, and the standard errors leave that out.", "A stack has a gap if r²SCAN gives it over 0.3 eV at its one k-point. The others are averaged in, and the mean is unsound if they are the majority.", "By our own rule, a cell is partly crystallised if its cations' strongest Bragg peak is over half a perfect crystal's. Glassy ones have 0.15 to 0.4 of it, and some lie between.", "The hybrid's gaps of these glasses can miss those of real films by about 2 eV either way. Silica's is 9.9 eV against a measured 8.9 (Afanas'ev and Stesmans, 2000)."], "this_stack": {"electron_barrier_ev": 1.001, "hole_barrier_ev": 1.564, "r2scan_gap_at_one_k_point_ev": 2.036}, "mean_of_all_stacks": {"electron_barrier_ev": 0.933, "hole_barrier_ev": 1.633, "percent_with_a_gap": 90.0}, "partly_crystallised": false, "strongest_bragg_peak_of_the_cations": 0.279, "mean_atom_of_the_channel_faces": {"bonds_to_insulator_anions": 2.0, "bonds_to_insulator_cations": 0.188, "bonds_along_the_face": 0.0, "share_with_under_four_bonds": 0.0}, "largest_force_left_ev_angstrom": 0.516, "quench_ps": 13.8, "structure_from_learned_potential": {"lattice_angstrom": [[11.115, 0.0, 0.0], [0.0, 11.115, 0.0], [0.0, 0.0, 30.419]], "sites_fractional": [["Ga", 0.0369, 0.0145, 0.4685], ["Ga", 0.2061, 0.2478, 0.4627], ["Ga", 0.9961, 0.4948, 0.4435], ["Ga", 0.2683, 0.7799, 0.4616], ["Ga", 0.5029, 0.9998, 0.4667], ["Ga", 0.7648, 0.2639, 0.4486], ["Ga", 0.5048, 0.5128, 0.4541], ["Ga", 0.7172, 0.7486, 0.4586], ["P", 0.121, 0.3649, 0.4055], ["As", 0.3803, 0.1433, 0.4198], ["P", 0.1263, 0.8792, 0.4161], ["As", 0.3695, 0.6341, 0.4114], ["P", 0.6224, 0.379, 0.4101], ["As", 0.8855, 0.1124, 0.4152], ["P", 0.6134, 0.882, 0.4125], ["As", 0.8665, 0.6418, 0.4118], ["Ga", 0.9982, 0.2397, 0.3636], ["Ga", 0.253, 0.0078, 0.3702], ["Ga", 0.0065, 0.756, 0.3671], ["Ga", 0.2459, 0.5001, 0.365], ["Ga", 0.5021, 0.25, 0.3662], ["Ga", 0.7459, 0.9992, 0.3671], ["Ga", 0.5022, 0.7519, 0.3646], ["Ga", 0.7469, 0.506, 0.3656], ["P", 0.125, 0.125, 0.3197], ["As", 0.375, 0.375, 0.3197], ["P", 0.125, 0.625, 0.3197], ["As", 0.375, 0.875, 0.3197], ["P", 0.625, 0.125, 0.3197], ["As", 0.875, 0.375, 0.3197], ["P", 0.625, 0.625, 0.3197], ["As", 0.875, 0.875, 0.3197], ["Ga", 0.0044, 0.0, 0.2741], ["Ga", 0.2456, 0.25, 0.2741], ["Ga", 0.0044, 0.5, 0.2741], ["Ga", 0.2456, 0.75, 0.2741], ["Ga", 0.5044, 0.0, 0.2741], ["Ga", 0.7456, 0.25, 0.2741], ["Ga", 0.5044, 0.5, 0.2741], ["Ga", 0.7456, 0.75, 0.2741], ["P", 0.125, 0.375, 0.2284], ["As", 0.375, 0.125, 0.2284], ["P", 0.125, 0.875, 0.2284], ["As", 0.375, 0.625, 0.2284], ["P", 0.625, 0.375, 0.2284], ["As", 0.875, 0.125, 0.2284], ["P", 0.625, 0.875, 0.2284], ["As", 0.875, 0.625, 0.2284], ["Ga", 0.0044, 0.25, 0.1827], ["Ga", 0.2456, 0.0, 0.1827], ["Ga", 0.0044, 0.75, 0.1827], ["Ga", 0.2456, 0.5, 0.1827], ["Ga", 0.5044, 0.25, 0.1827], ["Ga", 0.7456, 0.0, 0.1827], ["Ga", 0.5044, 0.75, 0.1827], ["Ga", 0.7456, 0.5, 0.1827], ["P", 0.125, 0.125, 0.137], ["As", 0.375, 0.375, 0.137], ["P", 0.125, 0.625, 0.137], ["As", 0.375, 0.875, 0.137], ["P", 0.625, 0.125, 0.137], ["As", 0.875, 0.375, 0.137], ["P", 0.625, 0.625, 0.137], ["As", 0.875, 0.875, 0.137], ["Ga", 0.0035, 0.998, 0.0874], ["Ga", 0.2383, 0.2509, 0.0899], ["Ga", 0.011, 0.4923, 0.0902], ["Ga", 0.2515, 0.7439, 0.0916], ["Ga", 0.4951, 0.0095, 0.0928], ["Ga", 0.7473, 0.2515, 0.089], ["Ga", 0.5019, 0.5079, 0.0899], ["Ga", 0.743, 0.754, 0.0919], ["P", 0.1156, 0.3605, 0.0388], ["As", 0.3726, 0.1365, 0.0449], ["P", 0.1394, 0.8674, 0.0435], ["As", 0.3743, 0.6288, 0.0407], ["P", 0.6321, 0.3925, 0.0454], ["As", 0.8705, 0.1233, 0.0381], ["P", 0.6123, 0.8789, 0.0493], ["As", 0.8851, 0.6299, 0.0472], ["Ga", 0.9682, 0.2568, 0.9817], ["Ga", 0.276, 0.9847, 0.9988], ["Ga", 0.0533, 0.7044, 0.0042], ["Ga", 0.2522, 0.4795, 0.9975], ["Ga", 0.4942, 0.2829, 0.0018], ["Ga", 0.6884, 0.0337, 0.0041], ["Ga", 0.4877, 0.7864, 0.9954], ["Ga", 0.7828, 0.4938, 0.9994], ["Hf", 0.4794, 0.5426, 0.9306], ["Hf", 0.2424, 0.522, 0.5144], ["N", 0.3454, 0.6903, 0.63], ["O", 0.4915, 0.1765, 0.6223], ["O", 0.5429, 0.0905, 0.7049], ["O", 0.9637, 0.9619, 0.5182], ["Al", 0.5104, 0.7217, 0.6234], ["Hf", 0.4555, 0.8711, 0.8097], ["O", 0.2622, 0.7145, 0.5184], ["O", 0.9744, 0.6413, 0.8932], ["O", 0.9337, 0.5254, 0.725], ["O", 0.6017, 0.5903, 0.6147], ["N", 0.6471, 0.4048, 0.5584], ["O", 0.1088, 0.5701, 0.4762], ["Hf", 0.0717, 0.2646, 0.8816], ["O", 0.7688, 0.7828, 0.8678], ["Hf", 0.647, 0.9057, 0.5585], ["Hf", 0.3273, 0.8199, 0.9047], ["N", 0.8522, 0.3763, 0.9615], ["O", 0.4127, 0.1886, 0.9026], ["O", 0.3146, 0.6363, 0.9218], ["Hf", 0.7591, 0.7825, 0.9323], ["Hf", 0.8171, 0.3863, 0.5307], ["O", 0.5489, 0.5465, 0.8043], ["N", 0.1944, 0.3705, 0.9124], ["O", 0.1314, 0.4316, 0.7474], ["N", 0.1357, 0.6988, 0.728], ["O", 0.998, 0.4304, 0.8722], ["O", 0.8337, 0.0331, 0.6674], ["O", 0.7222, 0.8454, 0.5071], ["O", 0.293, 0.0503, 0.6497], ["N", 0.3967, 0.4037, 0.9683], ["O", 0.1548, 0.0394, 0.9643], ["N", 0.9603, 0.1721, 0.9237], ["Hf", 0.05, 0.996, 0.9166], ["O", 0.6862, 0.0982, 0.8934], ["Hf", 0.9601, 0.7875, 0.853], ["O", 0.2083, 0.9218, 0.5638], ["O", 0.0916, 0.7873, 0.8079], ["N", 0.2218, 0.2651, 0.693], ["Hf", 0.2106, 0.7479, 0.5819], ["O", 0.8783, 0.3903, 0.4696], ["Hf", 0.447, 0.9745, 0.6722], ["O", 0.6153, 0.4032, 0.9248], ["Hf", 0.6075, 0.3954, 0.8475], ["N", 0.7139, 0.2846, 0.6234], ["O", 0.2799, 0.1748, 0.5714], ["O", 0.1774, 0.3478, 0.5148], ["Hf", 0.3222, 0.6756, 0.7043], ["O", 0.0304, 0.7331, 0.5661], ["O", 0.9262, 0.304, 0.679], ["N", 0.1062, 0.0087, 0.7352], ["O", 0.9849, 0.2051, 0.8214], ["N", 0.1544, 0.1151, 0.4979], ["Hf", 0.2975, 0.3364, 0.748], ["O", 0.4953, 0.6318, 0.6975], ["O", 0.3893, 0.4049, 0.6293], ["Hf", 0.3655, 0.5837, 0.8232], ["Hf", 0.3741, 0.1231, 0.8387], ["Hf", 0.733, 0.4749, 0.62], ["O", 0.9029, 0.5822, 0.6311], ["O", 0.9204, 0.864, 0.9355], ["Hf", 0.124, 0.1025, 0.7976], ["N", 0.517, 0.0417, 0.5307], ["N", 0.7718, 0.3127, 0.8699], ["Hf", 0.0917, 0.3859, 0.6828], ["Hf", 0.0207, 0.6954, 0.6729], ["N", 0.4346, 0.9586, 0.8718], ["Hf", 0.5973, 0.1778, 0.7681], ["Hf", 0.5855, 0.2574, 0.6736], ["Hf", 0.9871, 0.9193, 0.5784], ["O", 0.7379, 0.1041, 0.7964], ["N", 0.4312, 0.4555, 0.8731], ["Al", 0.8462, 0.6593, 0.7398], ["O", 0.9435, 0.9757, 0.8544], ["Hf", 0.5452, 0.5023, 0.7382], ["O", 0.3398, 0.8616, 0.7058], ["Hf", 0.0729, 0.5949, 0.7801], ["Hf", 0.8476, 0.4875, 0.9006], ["Hf", 0.7227, 0.258, 0.9321], ["Hf", 0.802, 0.3822, 0.7294], ["Hf", 0.1016, 0.2287, 0.562], ["O", 0.7246, 0.2348, 0.5081], ["N", 0.8913, 0.674, 0.7988], ["O", 0.7232, 0.223, 0.7156], ["N", 0.2556, 0.2253, 0.7981], ["Hf", 0.6187, 0.2046, 0.5663], ["N", 0.5946, 0.1599, 0.9739], ["O", 0.6786, 0.4421, 0.6865], ["N", 0.865, 0.7663, 0.6968], ["N", 0.0302, 0.0894, 0.61], ["Hf", 0.141, 0.5452, 0.8983], ["O", 0.734, 0.0722, 0.5828], ["Al", 0.3534, 0.336, 0.912], ["O", 0.5653, 0.7001, 0.9488], ["O", 0.69, 0.365, 0.7807], ["Hf", 0.1226, 0.0078, 0.6667], ["N", 0.4829, 0.3234, 0.7267], ["O", 0.6131, 0.8109, 0.7937], ["O", 0.3555, 0.5201, 0.7548], ["O", 0.1815, 0.544, 0.6659], ["O", 0.6636, 0.927, 0.9531], ["O", 0.2065, 0.5539, 0.5768], ["O", 0.7867, 0.6086, 0.9508], ["O", 0.4256, 0.7301, 0.8557], ["Hf", 0.1911, 0.8592, 0.7608], ["O", 0.9278, 0.2952, 0.5696], ["Hf", 0.3074, 0.0322, 0.53], ["Hf", 0.3105, 0.244, 0.6328], ["O", 0.3552, 0.9157, 0.4802], ["Hf", 0.5718, 0.5709, 0.5417], ["N", 0.8218, 0.8311, 0.596], ["N", 0.5757, 0.8696, 0.6423], ["O", 0.3491, 0.7458, 0.7762], ["O", 0.124, 0.5863, 0.9705], ["O", 0.809, 0.5643, 0.5546], ["N", 0.3948, 0.903, 0.9627], ["Hf", 0.7039, 0.6712, 0.815], ["Al", 0.2942, 0.5278, 0.6237], ["Al", 0.8885, 0.677, 0.583], ["O", 0.2656, 0.9732, 0.8063], ["O", 0.707, 0.551, 0.8648], ["O", 0.5155, 0.2468, 0.8242], ["N", 0.1862, 0.5667, 0.8326], ["O", 0.7099, 0.5907, 0.7503], ["O", 0.1638, 0.1041, 0.8687], ["N", 0.4275, 0.4995, 0.5099], ["N", 0.0946, 0.8397, 0.6406], ["Hf", 0.8273, 0.131, 0.8489], ["O", 0.1476, 0.3304, 0.6149], ["O", 0.6333, 0.613, 0.4809], ["Hf", 0.7644, 0.8749, 0.6581], ["Hf", 0.8633, 0.1744, 0.6307], ["Hf", 0.5308, 0.0366, 0.9231], ["O", 0.5394, 0.7535, 0.5639], ["O", 0.1524, 0.8472, 0.8954], ["O", 0.4804, 0.0452, 0.7885]]}, "structure_after_r2scan": {"lattice_angstrom": [[11.115, 0.0, 0.0], [0.0, 11.115, 0.0], [0.0, 0.0, 30.419]], "sites_fractional": [["Ga", 0.0371, 0.0066, 0.4675], ["Ga", 0.2073, 0.2429, 0.462], ["Ga", 0.9987, 0.4921, 0.443], ["Ga", 0.2704, 0.7743, 0.4611], ["Ga", 0.5056, 0.995, 0.4683], ["Ga", 0.7658, 0.2609, 0.4479], ["Ga", 0.5092, 0.5091, 0.4538], ["Ga", 0.719, 0.7436, 0.4598], ["P", 0.1222, 0.3618, 0.4049], ["As", 0.3819, 0.1404, 0.4203], ["P", 0.1294, 0.8757, 0.4152], ["As", 0.373, 0.631, 0.4111], ["P", 0.6248, 0.377, 0.4093], ["As", 0.8866, 0.1096, 0.415], ["P", 0.616, 0.8793, 0.4135], ["As", 0.8681, 0.64, 0.4123], ["Ga", 0.9974, 0.2387, 0.3634], ["Ga", 0.2528, 0.0068, 0.3702], ["Ga", 0.007, 0.7552, 0.367], ["Ga", 0.2461, 0.4996, 0.3652], ["Ga", 0.5022, 0.2492, 0.3662], ["Ga", 0.7452, 0.9978, 0.3672], ["Ga", 0.5037, 0.7524, 0.365], ["Ga", 0.7477, 0.5062, 0.3656], ["P", 0.125, 0.125, 0.3197], ["As", 0.375, 0.375, 0.3197], ["P", 0.125, 0.625, 0.3197], ["As", 0.375, 0.875, 0.3197], ["P", 0.625, 0.125, 0.3197], ["As", 0.875, 0.375, 0.3197], ["P", 0.625, 0.625, 0.3197], ["As", 0.875, 0.875, 0.3197], ["Ga", 0.0044, 0.0, 0.2741], ["Ga", 0.2456, 0.25, 0.2741], ["Ga", 0.0044, 0.5, 0.2741], ["Ga", 0.2456, 0.75, 0.2741], ["Ga", 0.5044, 0.0, 0.2741], ["Ga", 0.7456, 0.25, 0.2741], ["Ga", 0.5044, 0.5, 0.2741], ["Ga", 0.7456, 0.75, 0.2741], ["P", 0.125, 0.375, 0.2284], ["As", 0.375, 0.125, 0.2284], ["P", 0.125, 0.875, 0.2284], ["As", 0.375, 0.625, 0.2284], ["P", 0.625, 0.375, 0.2284], ["As", 0.875, 0.125, 0.2284], ["P", 0.625, 0.875, 0.2284], ["As", 0.875, 0.625, 0.2284], ["Ga", 0.0044, 0.25, 0.1827], ["Ga", 0.2456, 0.0, 0.1827], ["Ga", 0.0044, 0.75, 0.1827], ["Ga", 0.2456, 0.5, 0.1827], ["Ga", 0.5044, 0.25, 0.1827], ["Ga", 0.7456, 0.0, 0.1827], ["Ga", 0.5044, 0.75, 0.1827], ["Ga", 0.7456, 0.5, 0.1827], ["P", 0.125, 0.125, 0.137], ["As", 0.375, 0.375, 0.137], ["P", 0.125, 0.625, 0.137], ["As", 0.375, 0.875, 0.137], ["P", 0.625, 0.125, 0.137], ["As", 0.875, 0.375, 0.137], ["P", 0.625, 0.625, 0.137], ["As", 0.875, 0.875, 0.137], ["Ga", 0.0069, 0.9953, 0.088], ["Ga", 0.2366, 0.2514, 0.09], ["Ga", 0.0109, 0.494, 0.0903], ["Ga", 0.2488, 0.7454, 0.091], ["Ga", 0.4961, 0.0081, 0.0929], ["Ga", 0.7467, 0.2501, 0.0901], ["Ga", 0.5022, 0.507, 0.0904], ["Ga", 0.7475, 0.7492, 0.0923], ["P", 0.114, 0.3618, 0.0392], ["As", 0.3694, 0.1336, 0.045], ["P", 0.1354, 0.8652, 0.0424], ["As", 0.3738, 0.6267, 0.0415], ["P", 0.6313, 0.3885, 0.0468], ["As", 0.87, 0.1199, 0.0409], ["P", 0.6173, 0.876, 0.0513], ["As", 0.8865, 0.6282, 0.0469], ["Ga", 0.969, 0.2505, 0.9857], ["Ga", 0.2857, 0.9718, 0.0001], ["Ga", 0.031, 0.7177, 0.9953], ["Ga", 0.2465, 0.4834, 0.9968], ["Ga", 0.4916, 0.28, 0.0042], ["Ga", 0.6927, 0.0285, 0.0057], ["Ga", 0.4966, 0.779, 0.9988], ["Ga", 0.7848, 0.4842, 0.0012], ["Hf", 0.4726, 0.55, 0.9339], ["Hf", 0.2476, 0.5161, 0.5128], ["N", 0.3453, 0.6836, 0.6331], ["O", 0.4921, 0.1634, 0.6244], ["O", 0.5366, 0.0883, 0.7075], ["O", 0.9688, 0.9416, 0.5162], ["Al", 0.5149, 0.7089, 0.6289], ["Hf", 0.4515, 0.8756, 0.8148], ["O", 0.2647, 0.7085, 0.5176], ["O", 0.9778, 0.6295, 0.8917], ["O", 0.9308, 0.5134, 0.7287], ["O", 0.6049, 0.5794, 0.615], ["N", 0.6493, 0.3969, 0.5586], ["O", 0.1136, 0.5676, 0.4744], ["Hf", 0.0865, 0.25, 0.8872], ["O", 0.783, 0.7731, 0.8736], ["Hf", 0.6459, 0.8954, 0.5614], ["Hf", 0.3095, 0.835, 0.9093], ["N", 0.8502, 0.3621, 0.9638], ["O", 0.4279, 0.1949, 0.9049], ["O", 0.3164, 0.6465, 0.9282], ["Hf", 0.7589, 0.7656, 0.9366], ["Hf", 0.8174, 0.3841, 0.5293], ["O", 0.5527, 0.5482, 0.8064], ["N", 0.2035, 0.3681, 0.9154], ["O", 0.1391, 0.4311, 0.7441], ["N", 0.1501, 0.6936, 0.7253], ["O", 0.0079, 0.4146, 0.8767], ["O", 0.8471, 0.0235, 0.6662], ["O", 0.7173, 0.8371, 0.5088], ["O", 0.2911, 0.0461, 0.6479], ["N", 0.3995, 0.4064, 0.971], ["O", 0.1966, 0.9866, 0.9491], ["N", 0.9893, 0.1534, 0.9329], ["Hf", 0.0323, 0.9676, 0.9262], ["O", 0.6882, 0.0951, 0.896], ["Hf", 0.9725, 0.7771, 0.8524], ["O", 0.2088, 0.9129, 0.5618], ["O", 0.0962, 0.785, 0.8042], ["N", 0.2261, 0.2585, 0.6913], ["Hf", 0.2178, 0.7395, 0.5818], ["O", 0.8792, 0.3868, 0.4681], ["Hf", 0.4523, 0.9783, 0.6691], ["O", 0.6136, 0.405, 0.9246], ["Hf", 0.6086, 0.401, 0.8494], ["N", 0.7125, 0.2763, 0.6246], ["O", 0.2812, 0.1699, 0.569], ["O", 0.1777, 0.3439, 0.513], ["Hf", 0.3419, 0.683, 0.708], ["O", 0.0365, 0.7183, 0.5715], ["O", 0.9295, 0.2895, 0.678], ["N", 0.1116, 0.0107, 0.7343], ["O", 0.9955, 0.1893, 0.8268], ["N", 0.1529, 0.1091, 0.4963], ["Hf", 0.3071, 0.3393, 0.7439], ["O", 0.5108, 0.6329, 0.6939], ["O", 0.3878, 0.4004, 0.632], ["Hf", 0.3679, 0.5893, 0.8234], ["Hf", 0.3804, 0.131, 0.8421], ["Hf", 0.7379, 0.4673, 0.6205], ["O", 0.8974, 0.5717, 0.6318], ["O", 0.9331, 0.8302, 0.9569], ["Hf", 0.1414, 0.1107, 0.7951], ["N", 0.5179, 0.0374, 0.5319], ["N", 0.7771, 0.3055, 0.8727], ["Hf", 0.0913, 0.3765, 0.6809], ["Hf", 0.0351, 0.6919, 0.6707], ["N", 0.4249, 0.9638, 0.8765], ["Hf", 0.5966, 0.1777, 0.7699], ["Hf", 0.5864, 0.2516, 0.675], ["Hf", 0.9929, 0.9101, 0.5772], ["O", 0.7435, 0.1114, 0.7983], ["N", 0.4327, 0.4648, 0.8751], ["Al", 0.8498, 0.6532, 0.7395], ["O", 0.9383, 0.9634, 0.8676], ["Hf", 0.5588, 0.5055, 0.739], ["O", 0.3515, 0.8672, 0.7061], ["Hf", 0.0793, 0.5917, 0.7777], ["Hf", 0.8554, 0.4749, 0.9014], ["Hf", 0.7109, 0.2589, 0.9342], ["Hf", 0.8116, 0.3643, 0.729], ["Hf", 0.1008, 0.224, 0.5606], ["O", 0.7253, 0.2298, 0.5072], ["N", 0.8984, 0.6706, 0.7983], ["O", 0.7225, 0.211, 0.7166], ["N", 0.2773, 0.2259, 0.7923], ["Hf", 0.6214, 0.1981, 0.5657], ["N", 0.5932, 0.1532, 0.9769], ["O", 0.6914, 0.4388, 0.6885], ["N", 0.8781, 0.7583, 0.696], ["N", 0.0306, 0.0839, 0.6057], ["Hf", 0.144, 0.5392, 0.8982], ["O", 0.7379, 0.0666, 0.5826], ["Al", 0.3627, 0.3384, 0.9145], ["O", 0.5819, 0.6929, 0.9528], ["O", 0.6988, 0.3762, 0.7797], ["Hf", 0.121, 0.0101, 0.6658], ["N", 0.4941, 0.3261, 0.7281], ["O", 0.613, 0.8155, 0.8079], ["O", 0.3681, 0.5262, 0.7527], ["O", 0.1564, 0.5347, 0.6585], ["O", 0.678, 0.9226, 0.9543], ["O", 0.2222, 0.547, 0.5752], ["O", 0.796, 0.5936, 0.9519], ["O", 0.3975, 0.7389, 0.8588], ["Hf", 0.1953, 0.8619, 0.7585], ["O", 0.9264, 0.2916, 0.5682], ["Hf", 0.305, 0.0266, 0.5287], ["Hf", 0.3111, 0.2376, 0.6309], ["O", 0.3585, 0.9095, 0.4797], ["Hf", 0.5729, 0.5637, 0.5425], ["N", 0.8255, 0.823, 0.596], ["N", 0.5829, 0.8646, 0.6423], ["O", 0.3593, 0.7484, 0.776], ["O", 0.1157, 0.5879, 0.969], ["O", 0.8112, 0.558, 0.5539], ["N", 0.4118, 0.8953, 0.966], ["Hf", 0.7121, 0.6722, 0.8168], ["Al", 0.2915, 0.5229, 0.6261], ["Al", 0.8892, 0.6675, 0.5843], ["O", 0.2697, 0.9734, 0.8043], ["O", 0.7233, 0.5442, 0.8635], ["O", 0.5216, 0.2555, 0.825], ["N", 0.1894, 0.5624, 0.8316], ["O", 0.7024, 0.6207, 0.7509], ["O", 0.198, 0.1218, 0.8639], ["N", 0.4314, 0.4909, 0.5089], ["N", 0.1024, 0.8419, 0.6404], ["Hf", 0.8285, 0.1282, 0.8517], ["O", 0.1471, 0.3203, 0.6136], ["O", 0.6349, 0.6077, 0.4811], ["Hf", 0.7734, 0.8658, 0.6588], ["Hf", 0.8619, 0.1639, 0.6276], ["Hf", 0.5355, 0.0291, 0.9265], ["O", 0.5385, 0.7433, 0.5665], ["O", 0.1286, 0.8279, 0.8926], ["O", 0.4902, 0.0457, 0.7942]]}, "definitions": "The barrier for holes is the channel's valence edge less the insulator's, and that for electrons is the insulator's conduction edge less the channel's. By our own rule, the glass's valence edge passes over one filled level for every 20 anions, which in oxides usually puts it 0.2 to 0.7 eV under the highest, and with nitrogen can put it further. Its conduction edge passes over up to as many empty levels that are spread over fewer than ten atoms.", "run_times": ["r²SCAN and HSE06 on the channel's crystal in our DFT code (8 atoms): 49 s on 16 vCPUs (AMD EPYC).", "melt, quench and vibrations of the glass with PET-MAD, 6 runs (105 atoms): 884 to 3,028 s each on 4 vCPUs (AMD EPYC, Intel Xeon).", "r²SCAN relaxation of the glass in our DFT code, 6 runs (105 atoms): 165 to 512 s each on 16 vCPUs (AMD EPYC, Intel Xeon).", "levels of the glass in our DFT code, once with HSE06 and twice with dielectric-dependent PBE0, 6 runs (105 atoms): 536 to 952 s each on 16 vCPUs (AMD EPYC, Intel Xeon).", "melt and quench of the insulator on the channel with PET-MAD, 10 runs (225 atoms): 1,006 to 1,425 s each on 16 vCPUs (AMD EPYC, Intel Xeon).", "r²SCAN relaxation of the stack in our DFT code, 10 runs (225 atoms): 273 to 801 s each on 16 vCPUs (AMD EPYC, Intel Xeon)."]}